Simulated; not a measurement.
{"material": "amorphous SiO₂/largely crystalline HfO₂ with an oxide layer of 50% Be and 50% Nb", "family": "dipole layers between amorphous silica and largely crystalline hafnia", "design": {"dopant": "Nb", "codopant": "Be", "share": 50}, "added_cations_1e14_per_cm2": {"Be": 3.63, "Nb": 3.63}, "method": "Learned potentials made this structure. NEP89 quenched the two films, and PET-MAD relaxed them, and then, with every mass set to 25 u, melted the middle of the stack at 5000 K, held it at 3200 K for 4.5 ps, cooled it to 1400 K in 9 ps and then to 100 K, and relaxed it. r²SCAN at 500 eV (PAW, Γ point, dipole correction) then relaxed it for up to 12 steps, towards 0.12 eV/Å. Atoms tagged 0 stayed where the potentials put them, and those tagged 2 moved as one body. The undoped stacks' and crystalline oxides' values were calculated beforehand in the DFT code, with the same PAW files. A threshold shift is the vacuum step of a blank, which is the same stack with a layer of HfO₂, less this stack's.", "check_against_measurements": "This method missed its check: for six elements, differences between mean shifts were 0.32 V off, where 0.25 was allowed and predicting no change gives 0.44. That supports a large change's direction, and not its size. The other quantities are unchecked. No measured shift was compared for Be. No measured shift was compared for Nb.", "limits": "There is no silicon channel, gate metal or fixed charge, and the layer was put at the interface by hand. The potentials have no explicit long-range electrostatics. PET-MAD's energies favour large dipoles more than r²SCAN's do, so it probably exaggerates differences between layers. The slab's free faces can set its gap. The melt's height is fixed by an assumed volume for each oxide, which the added thickness mostly repeats.", "note": "This is one small glass. Its step scatters from glass to glass by 0.6 to 1.2 V, depending on the layer, so only the mean of many is a prediction. A state's shares are as the DFT code divides it among the atoms, and another division would give other shares.", "zero_of_the_shifts": "The blank only adds HfO₂ to HfO₂, which should shift nothing, yet its vacuum step lies 0.26 ± 0.05 V from that of the stack with no layer, for an unknown cause. So the zero of these shifts is unsure by about that much, and those from the blank were mostly more negative than the measured ones. This layer's mean shift is negative from the blank and positive from the stack with no layer, so the calculation doesn't show which way it moves a threshold.", "threshold_shift_of_all_cells_V": {"mean": -0.103, "standard_error": 0.074, "cells": 126, "mean_from_the_stack_with_no_layer": 0.166}, "r2SCAN": {"vacuum_step_hafnia_less_silica_eV": -1.889, "slab_gap_eV": 2.904, "highest_filled_state_shares": {"O": 0.94, "Si": 0.02, "Hf": 0.0, "Nb": 0.0, "Be": 0.03}, "lowest_empty_state_shares": {"O": 0.33, "Si": 0.0, "Hf": 0.06, "Nb": 0.61, "Be": 0.01}, "threshold_shift_V": 0.494, "largest_force_left_eV_per_angstrom": 0.095, "dopants": {"Be": {"effective_coordination_number": 3.35, "oxygen_bond_angstrom": 1.578, "share_of_its_oxygens_on_Si": 0.42, "share_of_its_oxygens_on_Hf": 0.42}, "Nb": {"effective_coordination_number": 4.08, "oxygen_bond_angstrom": 1.866, "share_of_its_oxygens_on_Si": 0.19, "share_of_its_oxygens_on_Hf": 0.62}}, "Si_O_Si_bridges": 43, "oxygens_on_one_Si": 10, "O_O_bonds": 0}, "structure_from_the_learned_potentials": {"cell_angstrom": [10.5, 10.5, 29.0], "elements": "O O Si O Si O O O O O Si Si O O O O O O O Si O O Si O O O O O Si O O O O Si O Si O Si O O Si O O O Si O O O Si O Si Si Si Si Si O O O O O O O O O Si Si Si Si O Si O Si O O O Hf O O O O O O O Hf Hf O O O O O Hf Hf O O O O O O Hf Hf O O Hf O Hf O O Hf Hf O Hf Hf O O Hf O Hf O O Hf O O O O O O Hf O Hf O O Hf O O O Hf O Hf Hf O O Hf Hf O Nb Nb Be O Be Nb Be Nb O O O Be O O O O O O O O O O", "tags": "1110110010000111110001001100101010111010100110110100000000110000011111112122121211122221112122111121111112211221122212222121222211221112112221121111111111111111111111", "positions_angstrom": [[2.638, 3.288, 11.934], [10.458, 4.722, 9.88], [1.335, 0.697, 9.43], [2.556, 7.418, 8.828], [8.418, 1.112, 12.599], [7.648, 2.031, 16.49], [2.048, 0.667, 8.001], [3.734, 3.728, 6.067], [1.281, 9.648, 9.9], [0.396, 8.59, 7.783], [4.088, 7.032, 8.477], [5.14, 9.681, 6.948], [4.251, 5.845, 7.39], [7.094, 0.274, 12.899], [3.618, 0.77, 12.554], [6.538, 4.056, 12.574], [0.301, 7.298, 10.117], [0.455, 2.819, 15.713], [7.866, 5.01, 7.678], [4.957, 4.532, 6.751], [5.914, 10.472, 8.15], [8.289, 10.444, 9.314], [1.022, 4.642, 8.641], [4.654, 8.32, 7.687], [4.948, 2.451, 11.025], [6.351, 9.012, 10.332], [7.579, 8.41, 7.979], [7.849, 2.363, 8.417], [7.016, 3.379, 13.948], [9.134, 9.117, 5.906], [5.981, 8.561, 14.147], [1.551, 3.405, 7.729], [6.824, 4.217, 10.058], [1.189, 8.236, 9.131], [4.106, 8.752, 11.781], [0.304, 5.933, 10.965], [1.643, 9.445, 12.609], [7.139, 3.821, 8.497], [0.793, 10.209, 15.485], [9.204, 5.132, 5.535], [2.837, 4.689, 11.119], [6.347, 9.361, 5.873], [3.873, 10.435, 6.275], [2.444, 4.773, 9.523], [3.183, 9.707, 12.749], [7.524, 7.031, 5.792], [6.14, 7.038, 12.046], [10.381, 1.456, 9.375], [2.306, 0.413, 6.417], [2.465, 1.413, 10.31], [7.704, 5.474, 6.129], [7.001, 9.549, 8.973], [0.225, 5.644, 5.923], [2.143, 3.384, 6.187], [7.676, 8.526, 6.353], [5.615, 3.677, 7.968], [6.231, 4.824, 5.723], [2.024, 1.841, 5.684], [4.869, 6.962, 9.856], [8.385, 1.846, 11.101], [0.423, 7.21, 5.467], [0.58, 5.734, 7.516], [1.295, 9.807, 5.751], [1.266, 4.502, 5.358], [0.193, 8.676, 6.191], [5.326, 7.985, 11.028], [5.698, 3.909, 11.19], [8.74, 1.465, 9.564], [9.713, 5.987, 12.148], [6.233, 7.076, 13.646], [4.43, 4.946, 11.269], [3.445, 1.942, 11.466], [9.174, 6.882, 21.807], [7.292, 3.137, 19.489], [7.424, 9.634, 23.581], [5.677, 8.346, 23.201], [3.878, 0.436, 20.011], [2.179, 4.362, 21.618], [5.252, 6.085, 14.423], [3.928, 1.952, 23.64], [3.315, 4.256, 15.754], [9.661, 7.746, 16.554], [3.915, 5.631, 19.886], [9.18, 3.103, 23.205], [0.426, 0.518, 22.107], [5.682, 4.354, 21.621], [0.43, 1.952, 23.634], [4.263, 8.479, 16.542], [1.8, 7.797, 18.973], [7.368, 5.586, 19.929], [9.175, 8.346, 23.2], [8.975, 4.44, 19.472], [3.922, 9.636, 23.575], [7.426, 7.194, 23.628], [4.157, 3.087, 19.593], [3.529, 9.413, 14.36], [9.798, 0.331, 12.792], [5.205, 5.898, 17.612], [7.426, 5.763, 22.101], [5.51, 1.633, 16.271], [0.392, 10.406, 19.958], [9.8, 7.498, 19.268], [5.75, 9.633, 19.512], [5.585, 3.455, 17.421], [2.207, 9.634, 19.538], [3.923, 7.196, 23.627], [3.926, 4.391, 23.573], [9.2, 3.69, 16.212], [9.043, 9.228, 19.55], [0.422, 9.637, 23.572], [3.924, 5.765, 22.101], [3.588, 7.109, 17.969], [7.47, 4.382, 15.187], [7.43, 1.95, 23.642], [3.927, 0.518, 22.113], [0.428, 4.393, 23.569], [0.382, 6.664, 17.88], [5.68, 9.604, 21.623], [2.177, 6.884, 21.803], [5.68, 3.1, 23.208], [2.179, 1.632, 21.819], [5.657, 0.917, 18.301], [5.676, 6.878, 21.811], [4.177, 8.445, 19.343], [2.174, 9.608, 21.617], [9.178, 4.357, 21.618], [2.179, 3.104, 23.203], [5.679, 1.629, 21.826], [2.368, 4.286, 19.485], [10.125, 5.285, 15.082], [9.177, 1.633, 21.821], [7.428, 0.515, 22.114], [0.442, 5.117, 19.849], [7.777, 6.752, 14.056], [7.211, 8.503, 19.046], [2.175, 8.348, 23.197], [3.416, 1.477, 16.003], [5.666, 4.497, 19.262], [0.425, 5.767, 22.096], [7.431, 4.39, 23.576], [9.17, 9.608, 21.621], [7.937, 1.58, 18.391], [5.254, 4.775, 15.892], [0.427, 7.197, 23.623], [9.589, 6.61, 13.929], [2.441, 9.356, 16.023], [6.806, 9.99, 14.188], [2.176, 5.506, 17.882], [4.501, 1.642, 19.257], [9.582, 9.5, 16.031], [4.969, 9.113, 15.205], [2.217, 2.864, 16.335], [9.483, 2.824, 18.214], [8.3, 2.427, 13.69], [7.554, 0.336, 20.022], [0.217, 9.661, 13.041], [5.761, 10.475, 15.389], [9.346, 5.203, 17.589], [5.604, 2.91, 14.678], [1.74, 5.724, 11.743], [8.161, 9.793, 15.061], [1.969, 2.805, 18.156], [9.112, 10.324, 17.77], [10.228, 8.345, 13.964], [1.827, 7.673, 16.477], [2.412, 10.229, 17.649]]}, "structure_after_r2SCAN": {"cell_angstrom": [10.5, 10.5, 29.0], "elements": "O O Si O Si O O O O O Si Si O O O O O O O Si O O Si O O O O O Si O O O O Si O Si O Si O O Si O O O Si O O O Si O Si Si Si Si Si O O O O O O O O O Si Si Si Si O Si O Si O O O Hf O O O O O O O Hf Hf O O O O O Hf Hf O O O O O O Hf Hf O O Hf O Hf O O Hf Hf O Hf Hf O O Hf O Hf O O Hf O O O O O O Hf O Hf O O Hf O O O Hf O Hf Hf O O Hf Hf O Nb Nb Be O Be Nb Be Nb O O O Be O O O O O O O O O O", "tags": "1110110010000111110001001100101010111010100110110100000000110000011111112122121211122221112122111121111112211221122212222121222211221112112221121111111111111111111111", "positions_angstrom": [[2.648, 3.3, 11.926], [10.466, 4.711, 9.89], [1.336, 0.698, 9.426], [2.556, 7.418, 8.828], [8.439, 1.12, 12.575], [7.688, 2.035, 16.469], [2.048, 0.667, 8.001], [3.734, 3.728, 6.067], [1.287, 9.65, 9.902], [0.396, 8.59, 7.783], [4.088, 7.032, 8.477], [5.14, 9.681, 6.948], [4.251, 5.845, 7.39], [7.103, 0.306, 12.896], [3.655, 0.799, 12.522], [6.549, 4.056, 12.563], [0.3, 7.295, 10.114], [0.492, 2.822, 15.698], [7.866, 5.01, 7.678], [4.957, 4.532, 6.751], [5.914, 10.472, 8.15], [8.291, 10.443, 9.314], [1.022, 4.642, 8.641], [4.654, 8.32, 7.687], [4.952, 2.479, 10.979], [6.367, 9.014, 10.338], [7.579, 8.41, 7.979], [7.849, 2.363, 8.417], [7.054, 3.38, 13.924], [9.134, 9.117, 5.906], [6.006, 8.584, 14.122], [1.551, 3.405, 7.729], [6.834, 4.24, 10.051], [1.189, 8.236, 9.131], [4.127, 8.762, 11.773], [0.316, 5.932, 10.959], [1.682, 9.49, 12.607], [7.139, 3.821, 8.497], [0.822, 10.215, 15.49], [9.204, 5.132, 5.535], [2.848, 4.701, 11.111], [6.347, 9.361, 5.873], [3.873, 10.435, 6.275], [2.449, 4.775, 9.52], [3.225, 9.741, 12.726], [7.524, 7.031, 5.792], [6.162, 7.042, 12.038], [10.382, 1.456, 9.364], [2.306, 0.413, 6.417], [2.461, 1.433, 10.298], [7.704, 5.474, 6.129], [7.001, 9.549, 8.973], [0.225, 5.644, 5.923], [2.143, 3.384, 6.187], [7.676, 8.526, 6.353], [5.615, 3.677, 7.968], [6.231, 4.824, 5.723], [2.024, 1.841, 5.684], [4.872, 6.965, 9.856], [8.395, 1.853, 11.084], [0.423, 7.21, 5.467], [0.58, 5.734, 7.516], [1.295, 9.807, 5.751], [1.266, 4.502, 5.358], [0.193, 8.676, 6.191], [5.341, 7.986, 11.019], [5.707, 3.929, 11.176], [8.742, 1.463, 9.549], [9.739, 5.99, 12.163], [6.269, 7.098, 13.632], [4.439, 4.963, 11.273], [3.458, 1.967, 11.433], [9.204, 6.839, 21.801], [7.328, 3.135, 19.445], [7.454, 9.592, 23.574], [5.707, 8.303, 23.195], [3.908, 0.435, 20.009], [2.208, 4.319, 21.611], [5.294, 6.111, 14.423], [3.958, 1.909, 23.633], [3.356, 4.276, 15.726], [9.697, 7.721, 16.483], [3.944, 5.614, 19.879], [9.21, 3.06, 23.199], [0.456, 0.475, 22.1], [5.712, 4.311, 21.614], [0.46, 1.909, 23.628], [4.298, 8.488, 16.509], [1.834, 7.798, 18.965], [7.4, 5.566, 19.923], [9.205, 8.304, 23.193], [9.011, 4.438, 19.454], [3.951, 9.593, 23.569], [7.455, 7.152, 23.621], [4.195, 3.078, 19.57], [3.58, 9.46, 14.339], [9.81, 0.327, 12.774], [5.209, 5.9, 17.586], [7.456, 5.72, 22.095], [5.542, 1.637, 16.26], [0.423, 10.397, 19.948], [9.828, 7.511, 19.23], [5.776, 9.645, 19.495], [5.637, 3.465, 17.397], [2.237, 9.628, 19.529], [3.953, 7.154, 23.621], [3.956, 4.349, 23.566], [9.251, 3.709, 16.186], [9.065, 9.23, 19.535], [0.452, 9.594, 23.565], [3.954, 5.722, 22.095], [3.61, 7.132, 17.931], [7.513, 4.388, 15.161], [7.46, 1.907, 23.636], [3.956, 0.475, 22.107], [0.458, 4.35, 23.562], [0.41, 6.687, 17.842], [5.71, 9.562, 21.616], [2.207, 6.842, 21.797], [5.71, 3.057, 23.201], [2.209, 1.589, 21.812], [5.674, 0.925, 18.287], [5.706, 6.836, 21.804], [4.216, 8.45, 19.308], [2.203, 9.565, 21.611], [9.208, 4.314, 21.611], [2.209, 3.061, 23.197], [5.709, 1.586, 21.819], [2.399, 4.3, 19.462], [10.162, 5.3, 15.075], [9.207, 1.59, 21.815], [7.458, 0.472, 22.108], [0.478, 5.107, 19.864], [7.811, 6.775, 14.053], [7.233, 8.511, 19.05], [2.205, 8.306, 23.19], [3.449, 1.48, 15.979], [5.696, 4.491, 19.23], [0.455, 5.724, 22.089], [7.46, 4.348, 23.569], [9.2, 9.565, 21.614], [7.994, 1.583, 18.356], [5.296, 4.786, 15.867], [0.456, 7.154, 23.617], [9.621, 6.63, 13.926], [2.485, 9.407, 15.997], [6.831, 10.005, 14.172], [2.19, 5.518, 17.853], [4.531, 1.635, 19.246], [9.606, 9.484, 15.992], [5.001, 9.134, 15.183], [2.262, 2.881, 16.297], [9.534, 2.818, 18.21], [8.342, 2.437, 13.666], [7.585, 0.345, 20.012], [0.251, 9.676, 13.025], [5.814, 10.475, 15.41], [9.403, 5.202, 17.585], [5.647, 2.908, 14.668], [1.753, 5.737, 11.734], [8.182, 9.781, 15.035], [2.021, 2.827, 18.117], [9.149, 10.299, 17.74], [10.27, 8.365, 13.936], [1.858, 7.722, 16.458], [2.473, 10.229, 17.652]]}, "run_times": ["melt and quench of 2 cells with the learned potential PET-MAD, 64 runs (166 atoms): 3,505 to 8,430 s each on 4 vCPUs (AMD EPYC).", "r²SCAN relaxation, 128 runs (166 atoms): 115 to 928 s each on 16 vCPUs (AMD EPYC, Intel Xeon).", "HSE06 single point, 4 runs (166 atoms): 408 to 660 s each on 16 vCPUs (AMD EPYC, Intel Xeon)."]}